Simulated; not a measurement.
{"formula": "NaBi2PaS6", "space_group": "R3", "property": "refractive index and optical absorption", "method": {"name": "r²SCAN+rVV10 by independent particles, moved to HSE06's gap, without excitons, local fields, phonons or spin–orbit coupling", "program": "dft", "known_error": "In our tests on 54 crystals with direct gaps over 1.2 eV, it missed the refractive index measured below the gap by 3% on average, while Abbe numbers were about a quarter too high, and absorption near the edge was often only half the measured."}, "notes": ["If p, d or f levels of Bi and Pa form a band edge, spin–orbit coupling mixes them, which can brighten a weak or forbidden transition, though not one that parity forbids. r²SCAN+rVV10 misplaces the f levels of Pa, so the transitions from or to them are unreliable.", "The onsets share the error of HSE06's gap. In our three tests on gaps that end in an empty f level, HSE06 without spin–orbit coupling lay 0 to 1.1 eV above the measured optical gap.", "The remaining notes are on the crystal's structure and ground state.", "Few compounds of Pa have been made, so a missing competing phase is likelier than usual.", "Without spin–orbit coupling, the gap in r²SCAN+rVV10 of a compound of Pb, Bi or Po can be far wider than the real one, as it is in PbTe and Bi₂Te₃.", "With spin–orbit coupling a gap in r²SCAN+rVV10 is usually too narrow, so it needn't be nearer the real one than the gap without."], "caution": "Some of these results are doubtful; see the notes after them.", "values": {"refractive_index_at_long_wavelengths": 2.82, "electronic_permittivity": 7.94, "refractive_index_at_589_nm": 3.16, "refractive_index_at_589_nm_by_polarisation": {"across c": 3.17, "along c": 3.12}, "birefringence_at_long_wavelengths": 0.045, "birefringence_at_589_nm": 0.048, "abbe_number": null, "onset_of_direct_absorption_at_1_per_μm_eV": 2.66, "onset_above_band_gap_eV": 0.25, "onset_of_direct_absorption_at_10_per_μm_eV": 2.83, "direct_absorption_at_589_nm_per_μm": 0, "efficiency_of_an_ideal_solar_cell_0.5_μm_thick_by_direct_absorption_percent": 8.7}, "structure": {"cell": {"a": 6.997, "c": 18.564}, "sites": [["Na", "3a", 0, 0, 0], ["Bi", "3a", 0, 0, 0.2009], ["Bi", "3a", 0, 0, 0.707], ["Pa", "3a", 0, 0, 0.5097], ["S", "9b", 0.0067, 0.3671, 0.7707], ["S", "9b", 0.0417, 0.6683, 0.2683]], "relaxed_in": "r²SCAN+rVV10", "starting_structure": "a calculated one from the Alexandria database"}, "ground_state": {"method": "r²SCAN+rVV10", "program": "dft", "energy_above_hull_meV_per_atom": 41, "magnetic_order": "none"}, "notes_on_the_results": {"notes": ["Every transition is moved up by 0.65 eV, which makes the least direct gap 2.53 eV, as in HSE06. The band gap in HSE06 is 2.41 eV, and without phonons nothing is absorbed between the two.", "The transition across r²SCAN+rVV10's least direct gap, at Γ, is forbidden or nearly so: its Kane energy 2|p|²/m is under 0.01 eV. The first transition at that point whose mean Kane energy is 1 eV or more lies 0.50 eV higher.", "The polarisations' onsets lie close together: their spread, from where one reaches 1 per μm to where all do, is 0.07 eV.", "Up to 10 eV, the mean ε₂, smoothed by 0.1 eV, has peaks of 14 at 4.0 eV, 13 at 4.8 eV and 5.4 at 8.6 eV.", "The mean index rises by 0.4024 from 656 to 486 nm, for an Abbe number of 5.4, which doesn't count, since the crystal absorbs at or near those wavelengths.", "Sunlight (AM1.5G) offers 7.4 mA/cm² above the band gap of 2.41 eV, of which a film 500 nm thick on a mirror, with no reflection at its front, absorbs 4.5 by direct transitions. With only the radiative loss of a perfect absorber with that gap, a film's efficiency would be 8.7%.", "Spin–orbit coupling, which is left out, narrows the least direct gap by 0.98 eV, and may move the onsets by as much. The absorption at 589 nm could then be much stronger. A solar cell's efficiency could be far from this one."]}, "run_times": {"this_property": ["HSE06 single point with band energies (10 atoms, 50 k-points, bands at 3 k-points): 73 s on 16 vCPUs (Intel Xeon).", "r²SCAN+rVV10 single point with independent-particle optics (10 atoms, 4×4×4 k-mesh, 104 bands, k·p interpolation between the k-points): 27 s on 4 vCPUs (AMD EPYC).", "r²SCAN+rVV10 single point with independent-particle optics (10 atoms, 4×4×4 k-mesh, 1 k-point for the optics, 31 empty bands): 55 s on 4 vCPUs (AMD EPYC).", "Together these used 25 vCPU-minutes."]}}